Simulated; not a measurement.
{"formula": "SmGdO2Cl2", "space_group": "P4mm", "property": "relaxed structure and formation energy", "method": {"name": "r²SCAN", "program": "our DFT code", "known_error": "On compounds of trivalent lanthanides with 4f in the core in our tests, it missed measured volumes by 1.5% and five formation enthalpies by 0.1 eV per atom on average. Its competing phases and elements may have used any of our builds. Put on one zero, their energies agreed within 0.13 meV per atom in nine of ten, but about one magnetic run in fifty ended in another state."}, "notes": ["A learned potential took the relaxation's first steps, and DFT finished it. No distortion of lower symmetry was looked for, except any that an order of spins or orbitals brings, so the crystal may be unstable against one.", "The hull is built from a list of measured and predicted phases of these elements, in the same method. Most of those were relaxed by a learned potential and then loosely by DFT, which in a few left the potential's cell as it was.", "A label such as Cl1 counts that element's sites, in the structure's order.", "Our list of phases has no other structure of this formula, so none was compared.", "Sm is calculated as trivalent, with its 4f electrons held in the core, so their moment and levels are left out. Its PAW file is pslibrary's, regenerated with an added f projector that was set by agreement with VASP.", "Holding 4f in the core leaves false steps in formation energy from one lanthanide to the next. In our tests against measurement, and relative to La₂O₃, the sesquioxides in plain r²SCAN are bound too weakly by 0.4 eV for each Pr, 0.25 for Nd and 0.1 for Sm, and too strongly by up to 0.1 for Tb to Er and 0.2 for Tm. Gd's and Lu's, with 4f in the valence, are 0.15 and 0.2 too weak on that scale. The steps are smaller in alloys. The energy above the hull mostly cancels these steps. A frozen 4f shell overstates the lanthanides' contraction. In our r²SCAN tests against measured cells, insulators' volumes were typically 2% too large with Pr or Nd and 1 to 2% too small with Dy to Tm, against 0.5% too large with Y, La or Lu. Sm's empty 4f level may really lie below the conduction band, and narrow the gap.", "Its gap is called direct or indirect in the zone of the magnetic cell, which is twice as large as the crystal's primitive cell and folds its bands.", "The gap in r²SCAN is usually too narrow, unless a real 4f level lies inside it.", "r²SCAN can choose the wrong magnetic order, or give one to a crystal that really has none."], "structure": {"cell": {"a": 3.961, "c": 6.749}, "sites": [["Sm", "1a", 0, 0, 0], ["Gd", "1b", 0.5, 0.5, 0.342], ["O", "2c", 0.5, 0, 0.1746], ["Cl", "1a", 0, 0, 0.5441], ["Cl", "1b", 0.5, 0.5, 0.8028]], "relaxed_in": "r²SCAN", "before_relaxation": {"source": "a calculated one from the Open Quantum Materials Database", "space_group": "P4mm", "cell": {"a": 3.957, "c": 6.717}, "sites": [["Sm", "1a", 0, 0, 0], ["Gd", "1b", 0.5, 0.5, 0.3438], ["O", "2c", 0.5, 0, 0.1761], ["Cl", "1a", 0, 0, 0.5463], ["Cl", "1b", 0.5, 0.5, 0.8002]]}}, "values": {"formation_energy_eV_per_atom": -3.402, "energy_above_hull_meV_per_atom": 0, "band_gap_eV": 4.73, "gap_is_direct": false, "least_direct_gap_eV": 4.74, "density_g_per_cm3": 6.44, "volume_Å3_per_atom": 17.65, "magnetic_order_without_the_4f_moments_of_Sm": "antiferromagnetic", "kind_of_order_is_decided_in_this_method": true, "net_moment_without_the_4f_moments_of_Sm_μB_per_formula_unit": 0.0, "dimensions_of_bonding": 3, "is_polar": true, "nearest_neighbours_Å": {"Gd–O": 2.28, "Sm–O": 2.3, "Sm–Cl": 3.08}, "neighbours": {"Sm": "4 O at 2.30 Å and 5 Cl (1 at 3.08 and 4 at 3.10 Å) [1 more Cl at 3.67 Å]", "Gd": "4 O at 2.28 Å and 5 Cl (1 at 3.11 and 4 at 3.12 Å) [1 more Cl at 3.64 Å]", "O": "2 Gd at 2.28 Å and 2 Sm at 2.30 Å", "Cl1": "1 Sm at 3.08 Å and 4 Gd at 3.12 Å", "Cl2": "4 Sm at 3.10 Å and 1 Gd at 3.11 Å"}, "shortest_distances_of_other_pairs_Å": {"Sm–Gd": 3.63, "Sm–Sm": 3.96, "Gd–Gd": 3.96}, "lowest_mixture_of_other_formulas": [{"formula": "GdOCl", "space_group": "P4/nmm", "share_of_atoms": 0.5, "formation_energy_eV_per_atom": -3.379, "structure_is_from": "the Materials Project"}, {"formula": "SmOCl", "space_group": "P4/nmm", "share_of_atoms": 0.5, "formation_energy_eV_per_atom": -3.427, "structure_is_from": "the Materials Project"}], "energy_above_that_mixture_meV_per_atom": 0}, "notes_on_the_results": {"notes": ["Through its 4 O and 5 Cl, Sm shares faces with 4 Sm, edges with 8 Gd, and corners with 4 Sm. Through its 4 O and 5 Cl, Gd shares faces with 4 Gd, edges with 8 Sm, and corners with 4 Gd.", "The formation energy is relative to rhombohedral Sm, ferromagnetic hcp Gd, O₂ molecules and Cl₂ molecules."]}, "run_times": {"relaxation_and_ground_state": ["The learned potential PET-OMat, first guess at the structure, which DFT may not use (6 atoms): 6 s on 4 vCPUs (AMD EPYC).", "Our DFT code, r²SCAN single point, 10 runs (spin-polarised): from 5 s (6 atoms, 64 k-points, light settings) to 22 s (6 atoms, 384 k-points) on 4 vCPUs, summing to 1.7 min.", "Our DFT code, r²SCAN relaxation (6 atoms, 96 k-points, spin-polarised, 5 steps): 12 s on 4 vCPUs (AMD EPYC).", "Our DFT code, r²SCAN single point with band energies, 2 runs (12 atoms, 192 k-points, spin-polarised): 13 s (bands at 40 k-points) and 19 s (bands at 25 k-points) on 16 vCPUs.", "Our DFT code, r²SCAN single point with band energies (12 atoms, 192 k-points, bands at 7 k-points, spin-polarised): 57 s on 4 vCPUs (Intel Xeon).", "Together these used 20 vCPU-minutes."]}}